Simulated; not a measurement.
{"molecule": "WO(NH2)2", "what": "The cross section and rate for the ionisation of diamidooxotungsten by electrons, with its polarisability, in the gas", "formula": "H4N2OW", "ligands": {"NH2": "amido"}, "about": "Each species is calculated as one molecule in vacuum, in its lowest form found. Molecules are chosen to fill series, and some have never been made.", "series": ["The ions of MO(NH2)2, in the gas", "The ions of W(O)X2, in the gas", "The ions of WOₙ(NH2)2, in the gas", "The ions of WO(NH2)ₙ, in the gas"], "method": {"structure": "The lowest form found of the neutral, a singlet, from starts that the learned potential OrbMol-v2 proposed. It was relaxed in ωB97X-D3(BJ), in PySCF.", "cross_section": "The binary-encounter-Bethe (BEB) model of Kim and Rudd (Phys. Rev. A 50, 3954), a formula with no fitted constant, on the binding and kinetic energies of Hartree–Fock orbitals from PySCF 2.15.1. Those are in def2-TZVP. The level with the largest share (99%) of the orbital that ωB97X-D3(BJ)'s ion lacks is moved to ωB97M-V's vertical ionisation energy, as is any that lies above that, and the others keep Hartree–Fock's energies, which are often too deep. The rates depend strongly on those levels, so they're rougher than the peak. It's the total over all the ions that a collision gives, but leaves out excitation followed by autoionisation. Orbitals of like energies are listed together. Atoms beyond Ne have that basis uncontracted, and SBKJC core potentials, after Huo and Kim (Chem. Phys. Lett. 319, 576). Ionisation from those cores is left out.", "on_G₀W₀'s_levels": "The same sum, on ωB97X-D3(BJ)'s orbitals in that basis, with their binding energies from PySCF's G₀W₀ (density-fitted, by analytic continuation), and with no level moved. Each estimates a band of the photoelectron spectrum, without spin–orbit coupling, though beyond about 20 eV a real band often breaks up into satellites. Levels that DFT puts deeper than 40 eV only keep DFT's energies, and are marked so. A level's make-up is Löwdin's, in the free atoms' orbitals.", "dipole_and_polarisability": "ωB97M-V without its VV10 term, in PySCF, with all electrons in x2c-TZVPPall and diffuse functions. The polarisability is the electronic part alone, from the dipole in small static fields."}, "checks_against_measurements": ["On 1 measured peak cross section of a transition metal's compound, BEB on Hartree–Fock's levels is off by 0.30 Å² (2.0%), but that is too few to judge. BEB on G₀W₀'s levels is off by 9.7%.", "The rates, and the cross sections away from the peak, aren't checked.", "On 23 measured first photoelectron bands of transition metals' compounds (mostly closed shells), G₀W₀ is off by a mean of 0.25 eV (2.6%) and at most 0.7 eV, which passes the limit of 5% that was set beforehand. Their deeper levels aren't checked.", "On 16 measured polarisabilities (of hydrides, halides, three metallocenes and OsO4), ωB97M-V is off by a mean of 0.31 Å³ (3.6%), which passes the limit of 6% that was set beforehand, as do its trends. It had no case like this one, so this counts as unchecked."], "vertical_ionisation_energy_eV": {"ωB97M-V": 7.23, "PBE0-D3(BJ)": 7.02, "r²SCAN-D4": 6.88, "B2GP-PLYP-D3(BJ)": 7.05, "CCSD(T)": 7.12}, "Hartree–Fock_orbitals_[binding_eV,kinetic_eV,electrons]": [[8.1, 34.2, 2, "moved to the ionisation energy"], [11.6, 39.3, 2], [12.3, 38.1, 2], [13.1, 54.6, 2], [13.5, 52.4, 2], [14.4, 64.8, 2], [16.0, 46.2, 2], [16.9, 42.2, 2], [18.6, 35.5, 4], [30.9, 51.6, 4], [33.1, 80.7, 2], [54.6, 50.0, 4], [55.7, 49.1, 2], [95.1, 36.7, 2], [423.6, 601.9, 4], [559.2, 794.6, 2]], "BEB_cross_section_Å²": {"8 eV": 0.21, "10 eV": 0.766, "12 eV": 1.28, "15 eV": 2.47, "20 eV": 4.71, "30 eV": 8.0, "50 eV": 10.7, "70 eV": 11.4, "100 eV": 11.2, "200 eV": 9.13, "500 eV": 5.49, "1000 eV": 3.36}, "its_peak": {"eV": 78, "Å²": 11.4}, "BEB_rate_coefficient_for_Maxwellian_electrons_m³_per_s": {"kT = 2 eV": {"value": 8.2e-16, "with_the_methods'_highest_and_lowest_ionisation_energies": [8.2e-16, 1e-15]}, "kT = 3 eV": {"value": 4.2e-15, "with_the_methods'_highest_and_lowest_ionisation_energies": [4.2e-15, 4.9e-15]}, "kT = 5 eV": {"value": 2e-14, "with_the_methods'_highest_and_lowest_ionisation_energies": [2e-14, 2.2e-14]}, "kT = 10 eV": {"value": 8.7e-14, "with_the_methods'_highest_and_lowest_ionisation_energies": [8.7e-14, 9.1e-14]}}, "on_G₀W₀'s_levels": {"G₀W₀_levels_[binding_eV,kinetic_eV,electrons,make-up]": [[6.9, 32.2, 2, "64% W 5d, 32% W 6s"], [10.5, 40.9, 2, "91% N 2p"], [11.3, 39.4, 2, "76% N 2p, 24% W 5d"], [11.9, 56.3, 2, "68% O 2p, 22% N 2p"], [12.4, 54.0, 2, "70% O 2p, 26% W 5d"], [12.7, 65.9, 2, "72% O 2p"], [14.5, 47.6, 2, "53% N 2p, 23% W 5d"], [15.2, 42.9, 2, "69% N 2p"], [17.3, 36.3, 4, "63% N 2p, 29% H 1s"], [26.8, 52.9, 4, "61% N 2s, 28% H 1s"], [27.6, 81.5, 2, "77% O 2s"], [49.0, 50.0, 4, "98% W 5p", "DFT's"], [50.1, 49.2, 2, "94% W 5p", "DFT's"], [85.0, 37.2, 2, "97% W 5s", "DFT's"], [392.4, 601.4, 4, "100% N 1s", "DFT's"], [523.0, 793.9, 2, "100% O 1s", "DFT's"]], "BEB_cross_section_Å²": {"8 eV": 0.362, "10 eV": 0.996, "12 eV": 1.74, "15 eV": 3.37, "20 eV": 6.09, "30 eV": 9.7, "50 eV": 12.6, "70 eV": 13.2, "100 eV": 12.9, "200 eV": 10.3, "500 eV": 6.16, "1000 eV": 3.75}, "its_peak": {"eV": 74, "Å²": 13.2}, "BEB_rate_coefficient_for_Maxwellian_electrons_m³_per_s": {"kT = 2 eV": 1.2e-15, "kT = 3 eV": 5.7e-15, "kT = 5 eV": 2.6e-14, "kT = 10 eV": 1.1e-13}, "agreement": "Its first level, at 6.88 eV, is 4% below ωB97M-V's vertical ionisation energy without its spin–orbit shift. Its peak is 15% above that on Hartree–Fock's levels, and its rate at kT = 3 eV is 36% above theirs."}, "in_ωB97M-V": {"dipole_moment_D": 3.78, "mean_polarisability_Å³": 10.1}, "atoms_in_ωB97X-D3(BJ)_Å": "W 0.000 0.000 0.000; O -0.765 -0.558 -1.386; N 1.630 -0.931 0.446; H 2.245 -0.763 1.229; H 1.983 -1.693 -0.118; N -0.900 1.465 0.878; H -0.620 1.949 1.717; H -1.762 1.856 0.520", "run_times": ["ωB97X-D3(BJ) relaxations of a neutral species, with its vibrations, and its single points in four functionals and with spin–orbit coupling, and its ions at that structure, its Hartree–Fock orbitals and its dipole in small fields, in PySCF (8 atoms): 1,095 s on 4 vCPUs (AMD EPYC).", "a repeat of a neutral's Hartree–Fock orbitals, in PySCF (8 atoms): 12 s on 16 vCPUs (AMD EPYC).", "ωB97X-D3(BJ) single points of a neutral and its cation, with the neutral's Hartree–Fock orbitals and G0W0 levels, in PySCF (8 atoms): 28 s on 4 vCPUs (Intel Xeon)."]}